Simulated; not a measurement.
{"step": "Al(CH3CH(CH2)CH3)3* → Al(CH3CH(CH2)CH3)2* + CH3CH(CH2)CH3*", "covered_by": "F*, 18 in the cell, or 11.2 a nm²", "abbreviations": {"CH3CH(CH2)CH3": "isobutyl, C4H9"}, "face": "RuAl(100)", "about": "Part of a network of reactions for the thermal atomic layer deposition of RuAl on itself. The slab was cut from the crystal at rev-vdW-DF2's lattice (a = 2.993 Å), and is 8.8 Å thick, with its lowest 57% of atoms held and Al outermost. In rev-vdW-DF2 it had the lowest surface energy of 8 endings of 5 low-index faces that aren't polar, each in its smallest cell, at chemical potentials midway between those of the film's equilibria with its two neighbouring solids. In rev-vdW-DF2's tests of this slab with Cl, CO and an adatom, a finer k-mesh than the energies' moved an energy of adsorption by up to 0.02 eV (0.9%), a wider cell (where the site was the same) by 0.02 eV (0.9%), and more held layers by 0.02 eV (1.2%), where the percentages are of those energies' mean size.", "method": "Plane-wave PAW DFT in our DFT code. rev-vdW-DF2 made the structures and vibrations, from starts that learned potentials proposed, and r²SCAN+rVV10, optB88-vdW and RPBE are single points on those structures. optB88-vdW is close kin to rev-vdW-DF2, so their agreement shows little. RPBE has no dispersion, so it binds large fragments too weakly, to the slab and to each other. A star marks what is adsorbed. Energies are electronic, with no zero-point energy unless they say so. PET-MAD ran with D3 dispersion. The slab is Al72Ru54, with its lowest 72 atoms held, in a cell of 1.61 nm² by 30 Å, with a dipole correction. Its k-mesh is 2×2 shifted for structures and 3×3 for energies, which are extrapolated from a Gaussian smearing of 0.2 eV. Each energy had a search for lower electronic states. rev-vdW-DF2's also tested for a magnet, and the other methods have spin only where it found one. In a bond or a structure the slab's atoms are marked (s) and the layer's (l), and z is from the slab's highest atom under the layer alone. Atoms count as bonded within 1.22 times the sum of their covalent radii plus 0.1 Å, and hollows of different stacking aren't told apart. Wavenumbers are with the slab held still, so by the reduced mass the stretch of a bond to one of its atoms is too low, by up to about half where that atom is much the lighter. The layer is held still too, so the stretch of a heavy atom's bond to one of its light atoms can be several times too low. The layer's copies are spectators, and whatever the equation names is added to them. Every structure has that same count, which stay whole on the slab but are arranged anew, and its energy is taken against the layer alone, as its own search arranged it, which needn't be the lowest way. What is added can squeeze the spectators into the rest of a small cell, which can cost more than on a wide face at this coverage. Only a metal atom that is added, bare or in a complex, may bond to spectators, and not if one of its ligands is their like. Any other bond to one counts as another species, and so as another step. Whether such a layer would form, or last at a process's temperature, isn't tested here. Each reactant and product is at its lowest found, in a cell of its own with the whole layer. But Al(CH3CH(CH2)CH3)3* was sought by landing the free molecule, so a lower form may lie behind a barrier. A path may pass through such a form, and the values still count from the given one.", "the_layer_alone_in_rev-vdW-DF2": {"copies_by_their_bonds": {"F to 2 Al": 13, "F to 1 Al": 5}, "it_rebuilds_the_face": "It moves atoms of the slab by up to about 1.0 Å."}, "search": "The learned potential PET-MAD began 18 scans and 40 guesses with the bonds half made, tried tops in 128 further arrangements of the spectators, and refined the lowest. A further search put DFT's top on the clean face among the spectators. DFT tried only the lowest few paths, and a lower one may exist. Moves between sites, of the spectators too, are taken to be faster than the step.", "known_errors": ["Against 15 barriers of small molecules on Ru, Rh, Ir and NiAl, derived from measurements (three are those of functionals that match molecular beams, one of them RPBE), the mean absolute error was 0.41 eV (46% of the mean size) in rev-vdW-DF2, 0.50 (55%) in r²SCAN+rVV10, 0.35 (39%) in optB88-vdW and 0.16 (18%) in RPBE. On average rev-vdW-DF2 put the 7 from the gas 0.56 eV (77%) too low, the 5 splittings on the surface 0.29 eV (31%) too low and the 3 recombinations 0.28 eV (22%) too high. In rev-vdW-DF2, 29 differences between them of over 0.2 eV (0.87 on average) were 58% off, and 86% had the right sign. So rev-vdW-DF2 missed our pass mark (0.2 eV and 25%, with differences under 50% off and 85% right in sign). RPBE met it. Trends between faces are barely tested. No measured case had a halogen, a precursor or a large ligand, or was on Mo or a silicide.", "In all 26 whole reactions that were checked against tabulated enthalpies (of metal halides, carbonyls and RuO₄), all four methods put the way from the gaseous precursor to the film too far uphill, by a mean 1.6 to 1.9 eV a molecule (47% to 57% of the mean size). Their spread doesn't show this error, and how it's shared among the steps is unknown.", "That check is of clean faces. Among spectators only two values were checked, water's binding among O on Ru and CO's barrier to burning among O on Rh (with 0.44 of a layer, against the measured 0.5), and the mean absolute error was 0.18 eV (20% of the mean size) in rev-vdW-DF2, 0.33 (37%) in r²SCAN+rVV10, 0.18 (21%) in optB88-vdW and 0.27 (30%) in RPBE. These are too few for a pass.", "A lower arrangement may exist. A fragment that is no step's reactant has seldom had such a start.", "Of 161 random states and tops on covered faces, a search twice as long from another seed found one lower by over 0.1 eV for 29 (18%), by 1.12 eV at most, and only a higher one for 25. It found one for 1 of the 2 that had none.", "In 14 random cases with no spin in the narrower cells, VASP's r²SCAN+rVV10 gave the saddles' heights over their two ends within 0.008 eV of this program's on average (1.0% of their mean size), and 0.04 eV at worst."], "outcome": "On the lowest proposed path DFT found no saddle, and its start relaxed straight to the products. The top is no stationary point: DFT relaxed it with its reacting coordinates held where PET-MAD's path was highest, and with springs on any other bond within the adsorbate that was about to part. Its distances from the slab were held too, as a first relaxation slid away from that point or was otherwise unsound.", "in_rev-vdW-DF2": {"apart": {"Al(CH3CH(CH2)CH3)3*": "it lies clear of the slab; Al to a spectator's F"}, "along_the_path": {"top": {"eV_against_the_top_on_the_structures_mesh": 0.0, "parting_Al1–C2_Å": 2.97, "bonded": "C to 1 Al; Al to a spectator's F"}, "after": {"eV_against_the_top_on_the_structures_mesh": -0.8, "parting_Al1–C2_Å": 4.33, "bonded": "C to 1 Al; Al to a spectator's F (×2)"}}, "at_the_top": {"bonds_to_the_slab_Å": {"C2–Al(s)": [2.06]}, "own_bonds_Å": {"C2–C5": 1.55, "C5–C7": 1.53, "C5–C11": 1.53, "Al1–C15": 1.95, "C15–C18": 1.55, "C18–C20": 1.53, "C18–C24": 1.53, "Al1–C28": 1.94, "C28–C31": 1.53, "C31–C33": 1.53, "C31–C37": 1.53}, "bader_charge_e": 0.33, "bader_charges_e": {"Al1": 2.25, "C2": -0.68, "C5": 0.08, "C7": 0.02, "C11": 0.03, "C15": -0.73, "C18": 0.09, "C20": 0.01, "C24": 0.02, "C28": -0.73, "C31": 0.1, "C33": 0.02, "C37": 0.02}, "work_function_eV": {"the_layer_alone": 6.42, "with_it": 5.8}, "wavenumbers_cm-1": "7 41 47 52 63 75 78 81 100 107 116 119 136 144 146 166 182 242 250 255 262 273 302 314 327 339 369 370 378 382 405 475 496 527 552 648 649 692 711 791 806 809 898 907 911 929 938 941 942 946 962 965 1001 1009 1016 1019 1028 1098 1151 1156 1165 1169 1175 1183 1192 1196 1294 1297 1303 1305 1315 1319 1349 1354 1358 1370 1373 1374 1387 1398 1408 1423 1429 1433 1439 1442 1444 1447 1451 1451 1453 1461 1462 2864 2879 2886 2887 2901 2907 2915 2919 2922 2939 2944 2952 2958 2963 2968 2981 2987 2989 2996 3000 3003 3009 3014 3018 3026 3034 3040", "to_the_nearest_spectators_Å": ["Al1–F(l) 1.80", "H3–F(l) 2.25", "H6–F(l) 2.28"], "structure_Å": "Al1 0.00 0.00 2.61; C2 2.14 -1.69 1.44; H3 2.20 -0.59 1.55; H4 1.13 -2.05 1.71; C5 3.20 -2.34 2.36; H6 4.14 -2.47 1.79; C7 3.54 -1.42 3.54; H8 4.32 -1.87 4.17; H9 3.90 -0.43 3.20; H10 2.66 -1.26 4.18; C11 2.76 -3.72 2.85; H12 3.59 -4.22 3.37; H13 2.44 -4.37 2.03; H14 1.92 -3.62 3.55; C15 0.79 1.09 4.02; H16 1.85 1.30 3.80; H17 0.81 0.40 4.89; C18 0.06 2.39 4.42; H19 0.46 2.69 5.41; C20 -1.45 2.20 4.57; H21 -1.91 1.89 3.61; H22 -1.94 3.14 4.86; H23 -1.70 1.44 5.32; C24 0.33 3.53 3.44; H25 1.41 3.67 3.25; H26 -0.17 3.34 2.48; H27 -0.06 4.48 3.83; C28 -1.44 -1.29 2.40; H29 -1.07 -1.96 1.60; H30 -2.28 -0.70 1.98; C31 -1.95 -2.16 3.55; H32 -2.73 -2.82 3.13; C33 -2.62 -1.32 4.64; H34 -3.38 -0.64 4.22; H35 -1.87 -0.71 5.17; H36 -3.11 -1.96 5.38; C37 -0.85 -3.06 4.10; H38 -1.23 -3.71 4.91; H39 -0.42 -3.70 3.32; H40 -0.03 -2.45 4.54; Al(s) 2.20 -1.94 -0.61; F(l) 0.29 0.56 0.93; F(l) 3.26 1.14 0.57; F(l) 4.78 -4.39 0.77"}}, "notes": ["Al(CH3CH(CH2)CH3)3* is bound differently on the clean face (Al to 4 Al and 1 Ru; C to 1 Al (×2); H to 1 Al), so the two faces' values are of unlike states.", "The two faces' tops are bound in unlike ways, so their difference includes a change of path.", "Where a top lies below the reactants or the products, the barrier is only the rise to the higher of those.", "In RPBE the reactant lies above the free molecule at this structure, so barriers and rates from that state mean little there."], "doubts": ["The barrier to getting through the layer from the gas has no estimate here, and may be what limits this step.", "Some of these results are doubtful; see the notes after them."], "notes_on_the_results": {"doubts": ["Al(CH3CH(CH2)CH3)3*, with the layer, moves an atom of the slab by about 0.92 Å, so it doesn't simply lie on the face as that was cut.", "In rev-vdW-DF2 5 of 7 starts of Al(CH3CH(CH2)CH3)3* didn't stay as they were. The lowest of those became Al(CH3CH(CH2)CH3)2* + CH3CH(CH2)CH3*, 1.69 eV below the given state, which may be short-lived.", "The top, with the layer, moves an atom of the slab by about 0.79 Å, so it doesn't simply lie on the face as that was cut.", "Another path has a saddle in rev-vdW-DF2, at +0.61 eV from this top."]}, "run_times": ["a search for a fragment's layers with the learned potential PET-MAD (164 atoms): 4,022 s on 16 vCPUs (AMD EPYC).", "anneals by molecular dynamics, and relaxations with a learned potential, and not DFT (144 atoms): 42 s on one shared H100.", "relaxations with a learned potential, and not DFT (144 atoms): 1 s on one shared H100.", "rev-vdW-DF2 relaxation of a slab in our DFT code, 5 runs (144 atoms): 113 to 471 s each on 16 vCPUs (AMD EPYC, Intel Xeon).", "rev-vdW-DF2 single point on a slab in our DFT code, with a search for lower electronic states, 4 runs (144 to 184 atoms): 46 to 975 s each on 16 vCPUs (AMD EPYC, Intel Xeon).", "a search for a fragment's poses with the learned potential PET-MAD (166 atoms): 1,411 s on 16 vCPUs (AMD EPYC).", "a search for a step's saddles with the learned potential PET-MAD, 3 runs (166 to 184 atoms): 3,235 to 9,215 s each on 16 vCPUs (AMD EPYC).", "a search for a fragment's poses among spectators with the learned potential PET-MAD (184 atoms): 1,746 s on 16 vCPUs (AMD EPYC).", "rev-vdW-DF2 search for a saddle and its ends in our DFT code, with the learned potential PET-MAD choosing the steps, 2 runs (184 atoms): 2,226 to 2,497 s each on 16 vCPUs (AMD EPYC, Intel Xeon).", "r²SCAN+rVV10 single point on a slab in our DFT code, with a search for lower electronic states, 2 runs (144 to 184 atoms): 785 to 855 s each on 16 vCPUs (Intel Xeon).", "optB88-vdW single point on a slab in our DFT code, with a search for lower electronic states, 2 runs (144 to 184 atoms): 82 to 366 s each on 16 vCPUs (AMD EPYC, Intel Xeon).", "RPBE single point on a slab in our DFT code, with a search for lower electronic states, 2 runs (144 to 184 atoms): 66 to 145 s each on 16 vCPUs (AMD EPYC, Intel Xeon).", "rev-vdW-DF2 relaxation of a held top in our DFT code, with the learned potential PET-MAD choosing the steps (184 atoms): 169 s on 16 vCPUs (AMD EPYC).", "rev-vdW-DF2 force constants of an adsorbate by finite differences in our DFT code, 7 runs (184 atoms): 1,491 to 4,764 s each on 16 vCPUs (AMD EPYC, Intel Xeon)."]}